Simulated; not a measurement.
{"material": "InAs₀.₄₃₇₅P₀.₅₆₂₅/Hg₀.₁₈₇₅Mg₀.₈₁₂₅Se on InP(110)", "family": "junctions between semiconductors of different families", "design": {"substrate": "InP", "face": "110", "first": "InAs0.4375P0.5625", "second": "Hg0.1875Mg0.8125Se"}, "method": "VASP, version 6.6.1. Each layer is strained to the substrate's lattice and relaxed in r²SCAN+rVV10, an alloy as one quasirandom cell of 32 atoms. Its band edges are HSE06's, plus the shift that spin–orbit coupling gives the valence edge at Γ in r²SCAN. An alloy's conduction edge is the centre of its lowest valley, by our own unfolding of the cell's states. A cubic alloy's valence edge comes from the centre of its cell's three top levels, which our own code splits again by the standard three-band formula, with the parent crystals' calculated splitting under that strain and the cell's own strength of spin–orbit coupling. A superlattice of the two, of 24 to 128 atoms and relaxed in r²SCAN, lines them up by the electrostatic potential at its inner atoms. Our own optimiser moves the atoms, and a step whose electrons don't converge is discarded and repeated with another algorithm.", "check_against_measurements": {"summary": "Against 14 measured junctions between families, the barrier for holes missed by 0.38 eV on average and by up to 0.75. Ten have germanium or its tin alloy as one side, six of them from one laboratory, and all ten steps came out too large in size. Only two join a III–V to a II–VI, and both came out about 0.2 eV too small. The other two, with silicon and copper chloride, came out 0.6 eV too small, and silicon-rich layers were left out of these rules after that was seen. Ten were measured on (001), where the offset depends on the interface's make-up, and all were calculated on (110). Barriers for electrons missed by 0.34 on average, their changes were no better than predicting none, and the gaps weren't scored.", "properties": {"barrier for holes": {"bar": "missed, with values 0.38 eV off on average against a bar of 0.34, though its error in a change is 0.17 where predicting no change has 0.49", "least_change_taken_as_resolved": "0.65 eV"}}, "failed": {"barrier for electrons": "an error in a change of 0.34 eV, against a bar of 0.17 and 0.33 for predicting no change"}}, "no_result": "The superlattice's relaxation did not settle.", "run_times": ["r²SCAN+rVV10 relaxation of a strained layer in VASP, 2 runs (32 atoms): 2,061 to 3,240 s each on 16 vCPUs (AMD EPYC).", "r²SCAN and HSE06 levels of a strained layer in VASP, 2 runs (32 atoms): 1,167 to 2,287 s each on 16 vCPUs (AMD EPYC).", "r²SCAN levels of a strained layer, without and with spin–orbit coupling, in VASP, 2 runs (32 atoms): 386 to 783 s each on 16 vCPUs (AMD EPYC).", "r²SCAN relaxation of the superlattice in VASP, 3 runs (128 atoms): 7,170 to 7,400 s each on 60 vCPUs (AMD EPYC)."]}